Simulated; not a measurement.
{"film": "amorphous ZrSiO₄", "guest": "Bi", "charge": "+3", "method": "Plane-wave PAW DFT in our DFT code, at Γ, in fixed periodic cells with one added atom of the guest. Many starts were proposed by a learned potential, and r²SCAN found every structure here, with a cutoff of 330 eV, coarse grids and a held total spin. Energies are single points at those structures, with a free spin and the program's search for lower electronic states, in r²SCAN, r²SCAN+rVV10 and PBEsol at 570 eV, and in HSE06 and DD-PBE0 at 510 eV. (The cutoffs are smooth, and the program's warnings quote their upper ends, 10% higher.) Another method may prefer another site, spin or path than r²SCAN's. DD-PBE0 is PBE0 with 1/ε∞ of exact exchange, here 0.3. A full shell with a wide gap was tested for a magnetic state only in r²SCAN. There is no spin–orbit coupling, and no thermal or zero-point term. A cell's highest filled and lowest empty Kohn–Sham levels are given where they lie at the guest, shifted for its images, which can put them outside the gap.", "cells": "The film is modelled by 6 periodic cells, with no surface, which were chosen from 8 for a low energy, a wide gap and few dangling bonds. First the learned potential PET-MAD-S 1.6 quenched them from the melt at a median rate of about 70 K/ps, with springs to keep hot anions from pairing. r²SCAN, in an earlier build of our DFT code, then aged each by keeping whichever of over 100 local disturbances lowered it, and r²SCAN+rVV10 relaxed it to zero stress. This record uses 2 of them.", "check_against_measurements": "This film and charge haven't been checked. In the method's main check, which it missed, singly charged ions' barriers in SiO₂ and As₂Se₃ were about a quarter too low. Six looser comparisons were from 56% too low to 31% too high, and four disputed or doubtful measurements were missed by factors of 2 to 9.", "known_errors": "Cells' barriers scatter by a median 21% of their mean. A missed chain leaves a barrier too high, and a missed site too low. Searched twice as hard from another seed, 11 barriers under 2.8 eV moved by a mean of 7% (37% at worst). Higher ones are usually too high: 11 moved by a mean of 12% (39% at worst), mostly downwards. The RPA, at r²SCAN's structures, differed from 113 full shells' barriers by a mean of 4%, and VASP's r²SCAN from 14 barriers by 1%. In cells four times as large, 9 barriers at charge +1 moved by a mean of 1.4%, and 3 other saddles weren't found again. Real films have rarer and deeper traps, and other defects, than a few small cells do.", "film_alone": {"atoms_in_a_cell": {"O": 72, "Si": 18, "Zr": 18}, "density_g_per_cm3": 3.84, "r²SCAN_permittivity_at_Γ_as_a_median_of_three_cells": {"static": 10.43, "optical": 3.29}, "gap_at_Γ_eV": {"r²SCAN": 4.34, "r²SCAN+rVV10": 4.32, "PBEsol": 3.81, "HSE06": 5.51, "DD-PBE0": 6.78}}, "definitions": "A cell's barrier is the highest top on the lowest chain of hops found that takes the guest from its lowest site to a site at least 10 Å away, and counts from the lowest site. The search, in r²SCAN, pulled the guest from the low sites in many directions, ran elastic bands between some of them, converged the saddles that mattered, and relaxed to both sides of each. The other methods were run only at the first site and r²SCAN's one or two highest tops, so they can miss their own highest. It's that atom's own barrier, with no field and no other defect. The charge is the whole cell's, and the barrier has no correction for its images. The film's strain energy is that of its atoms as they stand, with the guest taken away, over the untouched film. Its lasting change compares the last site with the first, each emptied and relaxed. Two of the film's atoms count as bonded up to 0.33 Å over their covalent radii's sum, unless both are Si, Ge, B or P and they share two or more N, O or C neighbours. A bond is listed as broken or made only if their distance also changes by over 0.5 Å, and a metal's contacts with metals, Si or Ge aren't listed.", "this_charge's_mean_energy_over_the_stablest_at_mid-gap_eV": {"r²SCAN": 0.0, "HSE06": 0.0}, "mean_barrier_eV": {"r²SCAN": 3.46, "r²SCAN+rVV10": 3.48, "PBEsol": 3.03, "HSE06": 3.33, "DD-PBE0": 3.35}, "methods_spread_percent_of_r²SCAN's": 13, "methods_agree_on_the_cells'_order": true, "rates": {"about": "log₁₀ of the rate a second of such a move, from each method's mean barrier, with an assumed prefactor of 10¹³ a second, no field, and the film and the charge unchanged. An error of 0.2 eV is 1.5 powers of ten at 400 °C.", "100 °C": {"r²SCAN": -33.7, "r²SCAN+rVV10": -34.0, "PBEsol": -27.9, "HSE06": -32.0, "DD-PBE0": -32.2, "r²SCAN's_slowest_and_fastest_cells": [-34.9, -32.5]}, "400 °C": {"r²SCAN": -12.9, "r²SCAN+rVV10": -13.1, "PBEsol": -9.7, "HSE06": -11.9, "DD-PBE0": -12.1, "r²SCAN's_slowest_and_fastest_cells": [-13.5, -12.2]}}, "by_cell": {"cell 1": {"search": "16 paths that a learned potential proposed, 1115 pulls (72 of them drawing together atoms of the film that had lost a bond) and 35 bands met 463 sites and 133 converged saddles, in 49,175 force calls, of which the last 4,315 gained little or nothing. It had gone on from a lower site that was found after it first ended.", "barrier_eV": {"r²SCAN": 3.37, "r²SCAN+rVV10": 3.41, "PBEsol": 2.85, "HSE06": 3.29, "DD-PBE0": 3.33}, "r²SCAN": {"lowest_site": {"film's_bonds_changed": {"broken": {"Zr–O": 15, "Si–O": 2}, "made": {"Zr–O": 15, "Si–O": 2}}, "neighbours_Å": "O 2.04, O 2.20, O 2.56, O 2.57, O 2.71", "guest's_Bader_charge_e": 2.09, "cell's_moment_μB": 0, "lowest_empty_level": {"over_the_film's_valence_edge_eV": 3.26, "share_on_the_guest": 0.45}, "film's_strain_energy_eV": 3.79, "atoms_within_3.6_Å_of_the_guest_xyz": "O -0.81 0.39 1.83; O 2.00 0.09 0.92; O 0.59 -2.46 -0.39; O -1.88 1.57 -0.77; O -1.89 -1.94 -0.07; O -0.21 1.24 -2.72; Si -0.85 -2.65 -1.12; O -1.06 -1.64 -2.39; O 0.24 3.03 -0.88; Si -0.93 2.41 -1.84; O 2.11 -0.66 -2.38; Si 2.49 -0.96 2.12"}, "highest_top": {"distance_from_the_lowest_site_Å": 8.8, "film's_bonds_changed_since_then": {"broken": {"Zr–O": 17, "Si–O": 1}, "made": {"Zr–O": 19, "Si–O": 2}}, "neighbours_Å": "O 2.08, O 2.18, O 2.27, O 2.62", "guest's_Bader_charge_e": 1.97, "cell's_moment_μB": 0, "lowest_empty_level": {"over_the_film's_valence_edge_eV": 3.12, "share_on_the_guest": 0.44}, "film's_strain_energy_eV": 5.95, "atoms_within_3.6_Å_of_the_guest_xyz": "O 0.77 1.85 -0.54; O -0.72 -0.17 -2.05; O -2.15 0.69 -0.18; O 1.81 1.15 1.50; O 0.67 -2.08 1.70; Si -1.92 0.99 -1.83; O -1.34 -0.48 2.52; Si 1.65 2.73 0.72; O 2.72 -1.86 0.14; Si -0.74 -2.03 2.51; Zr 2.57 -0.78 2.06; O -0.25 -3.30 -0.82; O -1.40 2.49 -2.07"}, "hops": [{"top_eV": 2.09, "top_is": "the highest point of a pull or a band, as no saddle converged", "neighbours_at_the_top_Å": "O 2.10, O 2.34, O 2.39, O 2.46, O 2.53", "next_site_eV": 1.03, "neighbours_there_Å": "O 2.10, O 2.37, O 2.42, O 2.45, O 2.61", "guest_moves_Å": 2.8, "film's_largest_move_Å": 1.7, "lesser_sites_passed": 3}, {"top_eV": 3.34, "neighbours_at_the_top_Å": "O 2.13, O 2.15, O 2.48, O 2.65", "next_site_eV": 1.67, "neighbours_there_Å": "O 2.15, O 2.30, O 2.33, O 2.44, O 2.61, O 2.65", "guest_moves_Å": 3.5, "film's_largest_move_Å": 2.9, "lesser_sites_passed": 4}, {"top_eV": 2.56, "neighbours_at_the_top_Å": "O 2.20, O 2.21, O 2.28, O 2.45, O 2.58", "next_site_eV": 1.16, "neighbours_there_Å": "O 2.16, O 2.20, O 2.45, O 2.48, O 2.48", "guest_moves_Å": 0.8, "film's_largest_move_Å": 1.5}, {"top_eV": 3.36, "neighbours_at_the_top_Å": "O 2.13, O 2.39, O 2.43, O 2.45, O 2.64", "next_site_eV": 2.2, "neighbours_there_Å": "O 2.17, O 2.29, O 2.35, O 2.40, O 2.45, O 2.54", "guest_moves_Å": 4.3, "film's_largest_move_Å": 1.5, "lesser_sites_passed": 2}, {"top_eV": 3.09, "top_is": "the highest point of a pull or a band, as no saddle converged", "neighbours_at_the_top_Å": "O 2.11, O 2.17, O 2.41, O 2.53, O 2.60, O 2.72", "next_site_eV": 2.35, "neighbours_there_Å": "O 2.05, O 2.14, O 2.39, O 2.65, O 2.73", "guest_moves_Å": 1.4, "film's_largest_move_Å": 1.1}, {"top_eV": 3.37, "neighbours_at_the_top_Å": "O 2.08, O 2.18, O 2.27, O 2.62", "next_site_eV": 1.57, "neighbours_there_Å": "O 2.04, O 2.24, O 2.30, O 2.63", "guest_moves_Å": 4.0, "film's_largest_move_Å": 2.6, "lesser_sites_passed": 3}], "film's_bonds_changed_at_the_end": {"broken": {"Zr–O": 20, "Si–O": 1}, "made": {"Zr–O": 20, "Si–O": 2}}, "lasting_change_in_the_film_eV": 1.05}}, "cell 2": {"search": "4 paths that a learned potential proposed, 236 pulls and 4 bands met 110 sites and 20 converged saddles, in 8,334 force calls, of which the last 4,674 gained little or nothing.", "barrier_eV": {"r²SCAN": 3.55, "r²SCAN+rVV10": 3.56, "PBEsol": 3.22, "HSE06": 3.37, "DD-PBE0": 3.37}, "r²SCAN": {"lowest_site": {"film's_bonds_changed": {"made": {"Zr–O": 1}}, "neighbours_Å": "O 2.08, O 2.18, O 2.55, O 2.64, O 2.68, O 2.74", "guest's_Bader_charge_e": 2.04, "cell's_moment_μB": 0, "lowest_empty_level": {"over_the_film's_valence_edge_eV": 3.24, "share_on_the_guest": 0.36}, "film's_strain_energy_eV": 3.48, "atoms_within_3.6_Å_of_the_guest_xyz": "O 0.59 -0.42 1.95; O 1.77 1.27 0.12; O 2.03 -0.84 -1.30; O -1.20 2.34 -0.26; O -0.16 -2.13 -1.62; O -1.67 1.02 1.91; Si 0.95 -1.23 -2.42; O 0.19 0.08 -2.97; Si -1.16 2.46 1.34; O -2.72 0.44 -1.48; Si 1.88 2.51 1.14; O 0.38 2.86 1.68; O 1.12 2.43 -2.31"}, "highest_top": {"distance_from_the_lowest_site_Å": 2.5, "film's_bonds_changed_since_then": {"broken": {"Zr–O": 1, "Si–O": 1}, "made": {"Zr–O": 1, "Si–O": 1}}, "neighbours_Å": "O 2.15, O 2.16, O 2.21, O 2.38, O 2.48", "guest's_Bader_charge_e": 2.04, "cell's_moment_μB": 0, "lowest_empty_level": {"over_the_film's_valence_edge_eV": 2.93, "share_on_the_guest": 0.46}, "film's_strain_energy_eV": 5.47, "atoms_within_3.6_Å_of_the_guest_xyz": "O 0.84 0.01 -1.97; O 1.58 -0.67 1.31; O 1.34 1.75 0.19; O -2.25 0.50 0.61; O -0.52 0.37 2.39; Si 0.67 -0.71 2.62; Si -0.47 -0.53 -2.78; O -1.77 0.31 -2.27; O 1.35 -2.67 -0.45; O -0.63 -2.03 -2.17; Si -2.16 0.29 2.19; Zr 2.37 1.38 -1.71; O 3.13 -0.46 -0.91; Si 0.14 -3.22 -1.34; O -0.01 -2.16 2.88"}, "hops": [{"top_eV": 2.1, "neighbours_at_the_top_Å": "O 2.24, O 2.36, O 2.46, O 2.49, O 2.61, O 2.63, O 2.66", "next_site_eV": 0.5, "neighbours_there_Å": "O 2.15, O 2.16, O 2.27, O 2.68", "guest_moves_Å": 1.8, "film's_largest_move_Å": 1.5, "lesser_sites_passed": 1}, {"top_eV": 3.55, "neighbours_at_the_top_Å": "O 2.15, O 2.16, O 2.21, O 2.38, O 2.48", "next_site_eV": 1.13, "neighbours_there_Å": "O 2.13, O 2.18, O 2.28, O 2.42, O 2.55", "guest_moves_Å": 5.2, "film's_largest_move_Å": 2.0, "lesser_sites_passed": 3}, {"top_eV": 2.18, "neighbours_at_the_top_Å": "O 2.12, O 2.19, O 2.25, O 2.60", "next_site_eV": 1.49, "neighbours_there_Å": "O 2.13, O 2.16, O 2.25, O 2.65", "guest_moves_Å": 2.2, "film's_largest_move_Å": 1.3, "lesser_sites_passed": 4}, {"top_eV": 2.3, "neighbours_at_the_top_Å": "O 2.12, O 2.20, O 2.27", "next_site_eV": 0.96, "neighbours_there_Å": "O 2.23, O 2.32, O 2.41, O 2.47, O 2.50, O 2.53", "guest_moves_Å": 3.1, "film's_largest_move_Å": 1.3, "lesser_sites_passed": 5}, {"top_eV": 1.77, "neighbours_at_the_top_Å": "O 2.20, O 2.22, O 2.26", "next_site_eV": 0.08, "neighbours_there_Å": "O 2.20, O 2.22, O 2.28, O 2.63, O 2.71", "guest_moves_Å": 2.5, "film's_largest_move_Å": 1.1}], "film's_bonds_changed_at_the_end": {"broken": {"Zr–O": 1}, "made": {"Zr–O": 1}}, "lasting_change_in_the_film_eV": 0.0}}}, "doubts": ["Some of these results are doubtful; see the notes after them."], "notes_on_the_results": {"doubts": ["In cell 1 the guest leaves the film damaged, so a lower way probably exists, which may be a collective one."]}, "run_times": ["further relaxations at one charge, in r²SCAN at the searches' cutoff, in our DFT code, 2 runs (109 atoms): 74 to 87 s each on one H100.", "a stretch of the search for hops, in r²SCAN at the searches' cutoff, in our DFT code, 8 runs (109 atoms): 323 to 2,081 s each on one H100.", "searches for saddles and their ends with a learned potential, and not DFT, 6 runs (109 atoms): 448 to 599 s each on one shared H100.", "saddles from proposed paths, in r²SCAN at the searches' cutoff, in our DFT code, 3 runs (109 atoms): 89 to 258 s each on one H100.", "bands that could complete a lower chain, in r²SCAN at the searches' cutoff, in our DFT code, 3 runs (109 atoms): 39 to 53 s each on one H100.", "relaxations of the film with the guest taken out, in r²SCAN at the searches' cutoff, in our DFT code, 3 runs (108 atoms): 183 to 866 s each on 4 vCPUs (AMD EPYC 9755).", "single points in r²SCAN, with the search for lower states, in our DFT code, 9 runs (108 to 109 atoms): 123 to 703 s each on 8 vCPUs (AMD EPYC 9755).", "single points in r²SCAN, then r²SCAN+rVV10, then PBEsol, with the search for lower states, in our DFT code, 5 runs (109 atoms): 133 to 198 s each on 8 vCPUs (AMD EPYC 9755).", "single points in HSE06, then DD-PBE0, with the search for lower states, in our DFT code, 5 runs (109 atoms): 16 to 24 s each on one H100."]}